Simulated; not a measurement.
{"formula": "CdAlNpO6", "space_group": "P-31c", "property": "electric field gradients and quadrupole couplings", "method": {"name": "r²SCAN", "program": "dft", "known_error": "In our tests on 74 crystals, 83 quadrupole couplings of various elements lay typically 10% from the measured ones, and within 25% four times in five, though small ones can be far off."}, "notes": ["The gradients are for atoms at rest. Vzz is the tensor's principal value of largest size. A coupling is the size of eQVzz/h, for the isotope's tabulated quadrupole moment Q (Stone, IAEA, INDC(NDS)-0833, 2021). The gradients are calculated with harder PAW data than usual, which can change the gradients at elements other than Np by about a tenth.", "Spin–orbit coupling is left out, which can move the gradients at and beside Np. In our tests it moved some heavy elements' by next to nothing, and Bi's in Bi₂Se₃ by over half.", "The remaining notes are on the crystal's structure and ground state.", "Where empty 5f levels set the gap, that in r²SCAN can be far narrower than a hybrid functional's, and we haven't tested it against measurement.", "With spin–orbit coupling a gap in r²SCAN is usually too narrow, so it needn't be nearer the real one than the gap without."], "caution": "Some of these results are doubtful; see the notes after them.", "structure": {"cell": {"a": 5.208, "c": 9.512}, "sites": [["Cd", "2b", 0, 0, 0], ["Al", "2c", "1/3", "2/3", 0.25], ["Np", "2d", "2/3", "1/3", 0.25], ["O", "12i", 0.0154, 0.3696, 0.1412]], "relaxed_in": "r²SCAN", "starting_structure": "a calculated one from the Alexandria database"}, "values": {"sites": {"Cd": {"Vzz_1e21_V_per_m2": -0.75, "asymmetry": 0.0}, "Al": {"Vzz_1e21_V_per_m2": 0.107, "asymmetry": 0.0, "isotope": "27Al", "quadrupole_coupling_size_MHz": 0.378, "highest_NQR_line_MHz": 0.113}, "Np": {"Vzz_1e21_V_per_m2": 33.0, "asymmetry": 0.0, "Vzz_axis": "along c"}, "O": {"Vzz_1e21_V_per_m2": -3.29, "asymmetry": 0.82, "isotope": "17O", "quadrupole_coupling_size_MHz": 2.04, "highest_NQR_line_MHz": 0.555}}}, "ground_state": {"method": "r²SCAN", "program": "dft", "energy_above_hull_meV_per_atom": 116, "magnetic_order": "none"}, "notes_on_the_results": {"notes": ["Where the asymmetry is near 1, Vzz's sign and axis say little."]}, "run_times": {"this_property": ["r²SCAN single point with electric field gradients (18 atoms, 196 k-points, 800 eV cutoff): 55 s on 4 vCPUs (Intel Xeon)."]}}